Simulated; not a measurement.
{"material": "Sc₅Si₃ on BeTe(001)", "family": "metallic compounds on III–V and II–VI semiconductors", "design": {"semiconductor": "BeTe", "face": "(001)", "contact": "Sc5Si3"}, "name": "Sc₅Si₃ on BeTe(001)", "semiconductor": "BeTe", "semiconductor_face": "(001)", "contact": "Sc5Si3", "contact_structure": "Mn₅Si₃ type", "contact_space_group": "P6_3/mcm", "spin": "none, so any magnetic order is left out", "terminating_element": null, "segregated_element": null, "method": "Periodic cells of alternating semiconductor and contact, each with two interfaces and its own orientation of the contact, which takes the strain. The learned potential PET-MAD chose each cell's endings and arrangement. Our DFT code then relaxed all but the semiconductor's middle in r²SCAN (PAW, 480 eV). A barrier joins r²SCAN's Fermi level to the bulk's HSE06 band edges through the electrostatic potential in that middle, with spin–orbit coupling in the valence edge. It and the interface energy are means of the cell's two interfaces. The interface energy is against the bulk semiconductor and the strained contact, whose strain energy is the learned potential's, at the chemical potentials given, which are in the middle of any range that is left free, and against the pure element for any added atoms. That with no reservoir has each cell at the potentials that favour it least, of those that the two crystals allow. A relaxation has settled once its forces are under 0.12 eV/Å and the next step promises under 0.03 eV, or once they are under 0.35 eV/Å and two steps have gained under 0.03 eV.", "check_against_measurements": {"summary": "This method failed its comparison with measurements on such contacts. Against 47 published barriers of cleanly laid contacts on III–V crystals, nearly all pure metals and two on an antimony-covered face, it was 0.30 eV off (root mean square), and 0.19 eV too low on average. The difference between two contacts on one crystal was 0.22 eV off, which is worse than the 0.17 eV of predicting none, though the difference between two semiconductors under one metal did beat that. These compounds, the ordered alloys and interface energies are unchecked. So these values are this method's, and aren't known to be a real contact's.", "properties": {}}, "notes": ["with one cell, the barrier is that of the arrangement found, and another search could give a different one", "every interface is clean and at 0 K; the search lets the outer 3 to 4 Å of each crystal mix, which for a reactive metal can take up most or all of the contact, as that may be only 11 Å thick", "the search is short and can miss the lowest arrangement, and the barriers have no image lowering or band bending", "the k-mesh is shifted to leave out the zone's centre, so states at a band's very edge aren't sampled; a negative barrier means that the Fermi level lies in the band, and its size is rough", "VASP supplied the band edges' small steps from the k-mesh to the true extrema, and the spin–orbit shift", "the comparison with measurements above has no II–VI crystal; in a separate one, electron barriers on ZnS, ZnTe and CdTe were nearly 0.4 eV too low"], "caution": "Some of these results are doubtful; see the notes after them.", "electron_barrier_eV": 1.24, "hole_barrier_eV": 1.17, "hse06_band_gap_eV": 2.41, "interface_energy_J_per_m2": 0.06, "interface_energy_with_no_reservoir_J_per_m2": 0.87, "values_are": "means over the cells", "cells_without_a_result": 0, "barrier_standard_error_eV": 0.38, "barrier_standard_error_is": "from the difference between a cell's two interfaces", "chemical_potentials_against_the_elements_eV": {"Be": -0.47, "Te": -0.47, "Sc": -0.67, "Si": -1.11}, "cells": [{"contact_face": "(10-10)", "contact_strains_percent": [2.9, 1.5], "area_angstrom2": 96.1, "formula": "Be47Sc49Si24Te55", "electron_barrier_eV": 1.24, "hole_barrier_eV": 1.17, "interface_energy_J_per_m2": 0.06, "rough_electron_barriers_at_the_semiconductors_upper_and_lower_faces_from_the_field_in_its_middle_eV": [1.62, 0.86], "k_mesh": [4, 2, 1], "largest_force_eV_per_angstrom": 0.055, "relaxation_settled": true, "thickest_mixed_layer_angstrom": 0.9, "contact_atoms": 73, "contact_atoms_over_3.6_angstrom_from_the_semiconductors": 50, "structure_from_the_learned_potential": {"lattice_angstrom": [[8.005, 0.0, 0.0], [0.0, 12.007, 0.0], [-1.464, 1.212, 41.054]], "species": ["Sc", "Si", "Sc", "Sc", "Si", "Si", "Si", "Sc", "Sc", "Sc", "Sc", "Sc", "Sc", "Sc", "Sc", "Sc", "Te", "Te", "Te", "Te", "Te", "Te", "Te", "Be", "Be", "Be", "Be", "Be", "Te", "Te", "Te", "Te", "Te", "Te", "Be", "Be", "Be", "Be", "Be", "Be", "Te", "Te", "Te", "Te", "Te", "Te", "Be", "Be", "Be", "Be", "Be", "Be", "Te", "Te", "Te", "Te", "Te", "Te", "Be", "Be", "Be", "Be", "Be", "Be", "Te", "Te", "Te", "Te", "Te", "Te", "Be", "Be", "Be", "Be", "Be", "Be", "Te", "Te", "Te", "Te", "Te", "Te", "Be", "Be", "Be", "Be", "Be", "Be", "Te", "Te", "Te", "Te", "Te", "Te", "Be", "Be", "Be", "Be", "Be", "Be", "Te", "Te", "Te", "Te", "Te", "Te", "Be", "Be", "Be", "Be", "Be", "Te", "Te", "Te", "Te", "Te", "Sc", "Te", "Be", "Sc", "Sc", "Sc", "Sc", "Sc", "Sc", "Sc", "Sc", "Si", "Si", "Si", "Si", "Si", "Si", "Si", "Si", "Sc", "Sc", "Sc", "Sc", "Sc", "Sc", "Sc", "Sc", "Sc", "Sc", "Si", "Si", "Si", "Si", "Sc", "Sc", "Sc", "Sc", "Sc", "Sc", "Sc", "Sc", "Sc", "Sc", "Si", "Si", "Si", "Si", "Si", "Si", "Si", "Si", "Sc", "Sc", "Sc", "Sc", "Sc", "Sc", "Sc", "Sc"], "cartesian_positions_angstrom": [[7.311, 4.04, -15.751], [2.228, 4.051, -15.712], [3.508, 7.094, -15.656], [7.398, 10.066, -15.607], [0.589, 7.199, -15.607], [0.59, 0.961, -15.614], [2.266, 10.046, -15.572], [3.522, 1.043, -15.644], [4.481, 10.047, -14.101], [4.34, 4.078, -14.119], [6.47, 7.063, -13.919], [6.485, 1.056, -13.92], [1.362, 5.536, -13.568], [1.374, 2.588, -13.561], [1.574, 11.597, -13.345], [1.542, 8.55, -13.298], [6.907, 4.039, -12.949], [3.878, 6.659, -12.744], [6.995, 10.139, -12.607], [3.897, 1.512, -12.726], [3.395, 10.112, -11.358], [0.127, 6.886, -11.37], [0.247, 1.262, -11.202], [6.53, 1.922, -9.704], [5.655, 10.033, -10.162], [6.566, 6.17, -9.786], [1.714, 1.936, -9.442], [2.196, 9.934, -9.361], [6.09, 4.046, -8.698], [2.069, 4.081, -8.709], [5.93, 11.943, -8.574], [5.917, 8.117, -8.604], [1.969, 7.866, -8.436], [2.012, -0.036, -8.231], [0.127, 4.016, -7.164], [3.96, 4.002, -7.175], [8.001, 8.044, -7.076], [3.934, 8.012, -7.052], [7.928, 11.978, -6.979], [4.048, 12.005, -6.935], [4.033, 2.047, -5.683], [4.022, 5.98, -5.706], [4.024, 9.984, -5.624], [-0.021, 2.032, -5.694], [-0.017, 5.998, -5.707], [-0.03, 9.99, -5.634], [6.004, 10.006, -4.245], [6.004, 2.001, -4.245], [6.004, 6.004, -4.245], [2.001, 10.006, -4.245], [2.001, 2.001, -4.245], [2.001, 6.004, -4.245], [6.004, 12.007, -2.83], [6.004, 4.002, -2.83], [6.004, 8.005, -2.83], [2.001, 12.007, -2.83], [2.001, 4.002, -2.83], [2.001, 8.005, -2.83], [0.0, 8.005, -1.415], [0.0, 0.0, -1.415], [0.0, 4.002, -1.415], [4.002, 8.005, -1.415], [4.002, 0.0, -1.415], [4.002, 4.002, -1.415], [0.0, 10.006, 0.0], [0.0, 2.001, 0.0], [0.0, 6.004, 0.0], [4.002, 10.006, 0.0], [4.002, 2.001, 0.0], [4.002, 6.004, 0.0], [2.001, 6.004, 1.415], [2.001, 10.006, 1.415], [2.001, 2.001, 1.415], [6.004, 6.004, 1.415], [6.004, 10.006, 1.415], [6.004, 2.001, 1.415], [2.001, 8.005, 2.83], [2.001, 12.007, 2.83], [2.001, 4.002, 2.83], [6.004, 8.005, 2.83], [6.004, 12.007, 2.83], [6.004, 4.002, 2.83], [4.002, 4.002, 4.245], [4.002, 8.005, 4.245], [4.002, 0.0, 4.245], [8.005, 4.002, 4.245], [8.005, 8.005, 4.245], [8.005, 0.0, 4.245], [3.972, 6.003, 5.683], [3.999, 10.008, 5.682], [4.016, 2.003, 5.674], [-0.008, 5.996, 5.656], [0.006, 10.004, 5.637], [8.011, 2.0, 5.65], [2.0, 1.99, 7.051], [5.99, 6.06, 7.062], [6.031, 9.939, 7.065], [6.031, 1.994, 7.075], [1.972, 9.986, 7.08], [1.962, 6.039, 7.111], [6.241, 7.992, 8.466], [1.923, 3.991, 8.497], [5.984, 4.003, 8.494], [1.96, 12.003, 8.476], [6.047, 11.995, 8.49], [1.962, 8.027, 8.584], [4.163, 8.053, 9.506], [3.94, 3.836, 9.821], [4.013, 12.0, 9.797], [7.945, 3.923, 9.942], [7.984, 0.199, 9.955], [4.229, 6.053, 11.096], [4.396, 9.888, 11.19], [3.502, 1.853, 11.231], [7.414, 2.149, 11.574], [0.426, 5.676, 11.678], [2.001, 8.215, 11.628], [0.556, 10.707, 11.786], [6.111, 5.85, 12.554], [3.044, 11.426, 13.362], [5.017, 2.317, 13.531], [4.959, 8.223, 13.548], [2.904, 5.234, 13.568], [7.998, 0.749, 14.09], [7.991, 3.766, 14.109], [7.894, 9.749, 14.338], [7.89, 6.783, 14.322], [2.353, 8.181, 14.398], [5.524, 11.334, 14.525], [2.389, 2.315, 14.554], [5.52, 5.249, 14.559], [1.559, 11.301, 15.906], [6.413, 2.263, 15.934], [1.528, 5.246, 15.961], [6.323, 8.259, 16.007], [3.961, 9.791, 16.297], [3.948, 0.788, 16.346], [3.943, 3.765, 16.373], [3.933, 6.773, 16.388], [0.931, 2.274, 16.992], [0.911, 8.26, 17.016], [6.986, 11.312, 16.992], [6.99, 5.249, 17.012], [1.91, 11.261, 18.614], [1.896, 5.274, 18.636], [4.798, 11.266, 18.628], [4.793, 5.27, 18.635], [3.115, 2.272, 18.643], [3.1, 8.306, 18.623], [6.01, 2.27, 18.628], [5.991, 8.292, 18.664], [6.992, 11.285, 20.271], [6.997, 5.274, 20.258], [0.918, 2.261, 20.273], [0.912, 8.279, 20.278], [3.958, 0.769, 20.894], [3.946, 6.785, 20.873], [3.951, 3.77, 20.888], [3.957, 9.785, 20.91], [1.536, 11.284, 21.306], [1.526, 5.282, 21.312], [6.375, 2.257, 21.319], [6.37, 8.276, 21.336], [5.538, 11.284, 22.764], [5.538, 5.286, 22.683], [2.376, 2.268, 22.739], [2.376, 8.282, 22.736], [7.944, 3.757, 23.135], [7.962, 9.796, 23.138], [7.969, 0.759, 23.157], [7.946, 6.796, 23.157], [4.915, 2.238, 23.808], [4.913, 8.296, 23.809], [2.987, 11.279, 23.774], [2.989, 5.28, 23.734]]}, "structure_relaxed_in_r2scan": {"lattice_angstrom": [[8.005, 0.0, 0.0], [0.0, 12.007, 0.0], [-1.468, 1.219, 41.064]], "species": ["Sc", "Si", "Sc", "Sc", "Si", "Si", "Si", "Sc", "Sc", "Sc", "Sc", "Sc", "Sc", "Sc", "Sc", "Sc", "Te", "Te", "Te", "Te", "Te", "Te", "Te", "Be", "Be", "Be", "Be", "Be", "Te", "Te", "Te", "Te", "Te", "Te", "Be", "Be", "Be", "Be", "Be", "Be", "Te", "Te", "Te", "Te", "Te", "Te", "Be", "Be", "Be", "Be", "Be", "Be", "Te", "Te", "Te", "Te", "Te", "Te", "Be", "Be", "Be", "Be", "Be", "Be", "Te", "Te", "Te", "Te", "Te", "Te", "Be", "Be", "Be", "Be", "Be", "Be", "Te", "Te", "Te", "Te", "Te", "Te", "Be", "Be", "Be", "Be", "Be", "Be", "Te", "Te", "Te", "Te", "Te", "Te", "Be", "Be", "Be", "Be", "Be", "Be", "Te", "Te", "Te", "Te", "Te", "Te", "Be", "Be", "Be", "Be", "Be", "Te", "Te", "Te", "Te", "Te", "Sc", "Te", "Be", "Sc", "Sc", "Sc", "Sc", "Sc", "Sc", "Sc", "Sc", "Si", "Si", "Si", "Si", "Si", "Si", "Si", "Si", "Sc", "Sc", "Sc", "Sc", "Sc", "Sc", "Sc", "Sc", "Sc", "Sc", "Si", "Si", "Si", "Si", "Sc", "Sc", "Sc", "Sc", "Sc", "Sc", "Sc", "Sc", "Sc", "Sc", "Si", "Si", "Si", "Si", "Si", "Si", "Si", "Si", "Sc", "Sc", "Sc", "Sc", "Sc", "Sc", "Sc", "Sc"], "cartesian_positions_angstrom": [[7.355, 4.025, -15.758], [2.25, 4.04, -15.711], [3.484, 7.116, -15.666], [7.417, 10.055, -15.624], [0.589, 7.209, -15.612], [0.589, 0.96, -15.62], [2.269, 10.044, -15.584], [3.485, 1.038, -15.656], [4.435, 10.038, -14.058], [4.358, 4.077, -14.096], [6.49, 7.033, -13.92], [6.491, 1.056, -13.942], [1.378, 5.545, -13.592], [1.392, 2.574, -13.562], [1.584, 11.589, -13.338], [1.549, 8.565, -13.307], [6.946, 4.039, -12.963], [3.882, 6.684, -12.77], [7.002, 10.134, -12.617], [3.905, 1.496, -12.745], [3.359, 10.107, -11.33], [0.146, 6.864, -11.365], [0.246, 1.254, -11.203], [6.518, 1.926, -9.735], [5.622, 10.029, -10.208], [6.549, 6.168, -9.817], [1.698, 1.959, -9.47], [2.167, 9.941, -9.361], [6.08, 4.046, -8.699], [2.06, 4.087, -8.647], [5.932, 11.944, -8.575], [5.922, 8.113, -8.601], [1.978, 7.872, -8.411], [2.005, -0.02, -8.24], [0.101, 4.016, -7.161], [3.984, 3.999, -7.173], [8.001, 8.041, -7.081], [3.953, 8.011, -7.054], [7.922, 11.984, -6.997], [4.05, 12.004, -6.956], [4.034, 2.041, -5.672], [4.024, 5.982, -5.692], [4.023, 9.99, -5.62], [-0.025, 2.03, -5.684], [-0.019, 6.003, -5.694], [-0.028, 9.994, -5.634], [6.004, 10.006, -4.245], [6.004, 2.001, -4.245], [6.004, 6.004, -4.245], [2.001, 10.006, -4.245], [2.001, 2.001, -4.245], [2.001, 6.004, -4.245], [6.004, 12.007, -2.83], [6.004, 4.002, -2.83], [6.004, 8.005, -2.83], [2.001, 12.007, -2.83], [2.001, 4.002, -2.83], [2.001, 8.005, -2.83], [0.0, 8.005, -1.415], [0.0, 0.0, -1.415], [0.0, 4.002, -1.415], [4.002, 8.005, -1.415], [4.002, 0.0, -1.415], [4.002, 4.002, -1.415], [0.0, 10.006, 0.0], [0.0, 2.001, 0.0], [0.0, 6.004, 0.0], [4.002, 10.006, 0.0], [4.002, 2.001, 0.0], [4.002, 6.004, 0.0], [2.001, 6.004, 1.415], [2.001, 10.006, 1.415], [2.001, 2.001, 1.415], [6.004, 6.004, 1.415], [6.004, 10.006, 1.415], [6.004, 2.001, 1.415], [2.001, 8.005, 2.83], [2.001, 12.007, 2.83], [2.001, 4.002, 2.83], [6.004, 8.005, 2.83], [6.004, 12.007, 2.83], [6.004, 4.002, 2.83], [4.002, 4.002, 4.245], [4.002, 8.005, 4.245], [4.002, 0.0, 4.245], [8.005, 4.002, 4.245], [8.005, 8.005, 4.245], [8.005, 0.0, 4.245], [3.978, 6.0, 5.666], [4.0, 10.012, 5.667], [4.018, 2.004, 5.664], [-0.004, 5.999, 5.647], [0.006, 10.003, 5.631], [8.013, 2.001, 5.644], [2.005, 1.99, 7.059], [5.993, 6.058, 7.062], [6.03, 9.946, 7.064], [6.034, 1.996, 7.082], [1.976, 9.98, 7.086], [1.97, 6.036, 7.112], [6.202, 7.998, 8.452], [1.934, 3.989, 8.491], [5.996, 4.007, 8.492], [1.964, 12.002, 8.465], [6.056, 11.994, 8.483], [1.96, 8.022, 8.563], [4.138, 8.052, 9.554], [3.953, 3.853, 9.836], [4.024, 12.0, 9.801], [7.957, 3.927, 9.976], [7.994, 0.197, 9.979], [4.244, 6.058, 11.109], [4.392, 9.91, 11.179], [3.491, 1.861, 11.204], [7.383, 2.127, 11.556], [0.452, 5.673, 11.682], [1.989, 8.206, 11.68], [0.534, 10.674, 11.785], [6.157, 5.972, 12.56], [3.041, 11.392, 13.418], [5.004, 2.268, 13.564], [4.948, 8.239, 13.548], [2.919, 5.233, 13.595], [7.994, 0.744, 14.095], [7.977, 3.763, 14.076], [7.908, 9.73, 14.347], [7.928, 6.788, 14.348], [2.356, 8.234, 14.401], [5.513, 11.371, 14.523], [2.393, 2.308, 14.547], [5.524, 5.251, 14.548], [1.552, 11.3, 15.913], [6.414, 2.27, 15.926], [1.522, 5.21, 15.964], [6.32, 8.241, 16.006], [3.966, 9.79, 16.288], [3.927, 0.791, 16.367], [3.948, 3.761, 16.378], [3.929, 6.768, 16.365], [0.929, 2.287, 16.983], [0.907, 8.273, 17.018], [6.984, 11.328, 16.984], [6.981, 5.249, 17.002], [1.903, 11.26, 18.616], [1.902, 5.272, 18.637], [4.796, 11.267, 18.628], [4.8, 5.263, 18.63], [3.113, 2.28, 18.648], [3.098, 8.316, 18.614], [6.009, 2.276, 18.629], [5.989, 8.3, 18.658], [6.985, 11.286, 20.274], [6.993, 5.288, 20.263], [0.917, 2.266, 20.272], [0.919, 8.278, 20.28], [3.953, 0.769, 20.89], [3.944, 6.783, 20.856], [3.955, 3.776, 20.892], [3.952, 9.779, 20.905], [1.53, 11.29, 21.296], [1.522, 5.282, 21.302], [6.377, 2.258, 21.309], [6.375, 8.272, 21.324], [5.528, 11.286, 22.778], [5.532, 5.296, 22.704], [2.384, 2.264, 22.756], [2.386, 8.276, 22.752], [7.946, 3.758, 23.142], [7.964, 9.795, 23.126], [7.968, 0.76, 23.153], [7.95, 6.799, 23.18], [4.919, 2.234, 23.785], [4.913, 8.3, 23.795], [2.988, 11.283, 23.774], [2.987, 5.286, 23.724]]}}], "notes_on_the_results": {"notes": ["in cell 1 the two interfaces together are rich in the semiconductor's anions, as the search could choose among a face's endings and add atoms; a real contact with fewer to draw on could have another barrier", "the search could add or remove atoms at the chemical potentials given, as if from a reservoir, and the interface energy includes what that gained; had the two crystals been their only source, with pure elements left over, the same cells would give 0.87 J/m², or less if those elements reacted in turn"]}, "run_times": ["structure search with the learned potential PET-MAD (175 atoms): 1,150 s on 16 vCPUs (AMD EPYC).", "r²SCAN relaxation in our DFT code (175 atoms): 254 s on 16 vCPUs (AMD EPYC).", "r²SCAN single point in our DFT code (175 atoms): 3,403 s on 16 vCPUs (Intel Xeon)."]}